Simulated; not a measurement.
{"formula": "Sb2S6O21", "space_group": "P-1", "property": "spin–orbit splittings at the band edges", "method": {"name": "r²SCAN with spin–orbit coupling", "program": "dft", "known_error": "In our tests on 11 semiconductors with no atom heavier than tellurium, r²SCAN's split-off energies were typically 5% under the measured ones (in Carrier and Wei, arXiv:cond-mat/0403409), while its gaps are usually too narrow, and its spin splittings have had only one test against measurement (Sakano et al., arXiv:1205.3005)."}, "notes": ["The bands, and so the gap, were made self-consistent with spin–orbit coupling, with no atom moved.", "The crystal has an inversion, which with time reversal keeps every level twofold, so no band's spins are split.", "Coordinates of k are in the reciprocal axes of the conventional cell.", "The remaining notes are on the crystal's structure and ground state.", "The gap in r²SCAN+rVV10 is typically 20 to 30% too narrow, by our tests.", "With spin–orbit coupling a gap in r²SCAN+rVV10 is usually too narrow, so it needn't be nearer the real one than the gap without."], "caution": "The crystal's structure or ground state is in some doubt; see the notes after the results.", "values": {"r²SCAN_gap_without_the_coupling_eV": 5.01, "r²SCAN_gap_with_the_coupling_eV": 4.85, "valence_top_at": "zone-boundary point k = (0.5, 0.5, 0.5)", "conduction_bottom_at": "zone-boundary point k = (0, 0.5, 0)", "valence_spin_splitting_meV": 0, "valence_spin_splitting_coefficient_α_eV_Å": 0, "conduction_spin_splitting_meV": 0, "conduction_spin_splitting_coefficient_α_eV_Å": 0}, "structure": {"cell": {"a": 6.625, "b": 9.602, "c": 12.172, "alpha": 87.78, "beta": 83.79, "gamma": 83.77}, "sites": [["Sb", "2i", 0.211, 0.4079, 0.2856], ["Sb", "2i", 0.2356, 0.0819, 0.7436], ["S", "2i", 0.0878, 0.3231, 0.9243], ["S", "2i", 0.1097, 0.7005, 0.4563], ["S", "2i", 0.2863, 0.0247, 0.2078], ["S", "2i", 0.3464, 0.4357, 0.7556], ["S", "2i", 0.4301, 0.8091, 0.9096], ["S", "2i", 0.4722, 0.7721, 0.5469], ["O", "2i", 0.0026, 0.2937, 0.4357], ["O", "2i", 0.0548, 0.3405, 0.0404], ["O", "2i", 0.0667, 0.6255, 0.1454], ["O", "2i", 0.0818, 0.8239, 0.3876], ["O", "2i", 0.0891, 0.5694, 0.4009], ["O", "2i", 0.1129, 0.9655, 0.176], ["O", "2i", 0.1753, 0.1752, 0.8983], ["O", "2i", 0.2331, 0.5619, 0.7216], ["O", "2i", 0.2485, 0.1334, 0.2879], ["O", "2i", 0.272, 0.8993, 0.8556], ["O", "2i", 0.287, 0.4109, 0.8865], ["O", "2i", 0.299, 0.311, 0.7024], ["O", "2i", 0.3269, 0.8427, 0.6272], ["O", "2i", 0.3511, 0.6753, 0.4738], ["O", "2i", 0.3797, 0.7828, 0.0238], ["O", "2i", 0.3799, 0.092, 0.0929], ["O", "2i", 0.4093, 0.1442, 0.5287], ["O", "2i", 0.4009, 0.3499, 0.4057], ["O", "2i", 0.4305, 0.562, 0.2495], ["O", "2i", 0.448, 0.9139, 0.2375], ["O", "2i", 0.4889, 0.311, 0.1562]], "relaxed_in": "r²SCAN+rVV10", "starting_structure": "a measured one from the Crystallography Open Database"}, "ground_state": {"method": "r²SCAN+rVV10", "program": "dft", "energy_above_hull_meV_per_atom": 0, "magnetic_order": "none"}, "notes_on_the_results": {"notes": ["Without the coupling, neither edge is a threefold level that lies clear of the other bands, so no split-off energy is given.", "The remaining notes are on the crystal's structure and ground state.", "The ground state's band edges weren't searched for again with spin–orbit coupling, so its gap with that may be too wide."]}, "run_times": {"this_property": ["r²SCAN single point, 2 runs (58 atoms): 12 s (12 k-points) and 37 s (60 k-points) on 16 vCPUs (AMD EPYC).", "r²SCAN single point with band energies, 2 runs (58 atoms, 12 k-points): 46 s (bands at 59 k-points) and 54 s (bands at 87 k-points) on 16 vCPUs (AMD EPYC).", "r²SCAN+SOC single point with band energies (58 atoms, 12 k-points, with a search for the band edges over many further k-points): 75 s on 16 vCPUs (AMD EPYC).", "Together these used 60 vCPU-minutes."]}}